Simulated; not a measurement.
{"fragment": "Ru(C6H6)(chd)", "formula": "RuC12H14", "covered_by": "CN*, 4 in the cell, or 2.5 a nm²", "abbreviations": {"chd": "1,3-cyclohexadiene, C6H8", "C6H6": "benzene, C6H6"}, "face": "Ru(0001)", "about": "Part of a network of reactions for the thermal atomic layer deposition of Ru on itself. The slab was cut from the crystal at rev-vdW-DF2's lattice (a = 2.711, c = 4.276 Å), and is 6.4 Å thick, with its lowest 50% of atoms held. In rev-vdW-DF2's tests of this slab with Cl, CO and an adatom, a finer k-mesh than the energies' moved an energy of adsorption by up to 0.01 eV (0.5%), a wider cell (where the site was the same) by 0.01 eV (0.6%), and more held layers by 0.07 eV (3.3%), where the percentages are of those energies' mean size.", "method": "Plane-wave PAW DFT in our DFT code. rev-vdW-DF2 made the structures and vibrations, from starts that learned potentials proposed, and r²SCAN+rVV10, optB88-vdW and RPBE are single points on those structures. optB88-vdW is close kin to rev-vdW-DF2, so their agreement shows little. RPBE has no dispersion, so it binds large fragments too weakly, to the slab and to each other. A star marks what is adsorbed. Energies are electronic, with no zero-point energy unless they say so. PET-MAD ran with D3 dispersion. The slab is Ru100, with its lowest 50 atoms held, in a cell of 1.59 nm² by 27.5 Å, with a dipole correction. Its k-mesh is 2×2 shifted for structures and 3×3 shifted for energies, which are extrapolated from a Gaussian smearing of 0.2 eV. Each energy had a search for lower electronic states. rev-vdW-DF2's also tested for a magnet, and the other methods have spin only where it found one. In a bond or a structure the slab's atoms are marked (s) and the layer's (l), and z is from the slab's highest atom under the layer alone. Atoms count as bonded within 1.22 times the sum of their covalent radii plus 0.1 Å, and hollows of different stacking aren't told apart. Wavenumbers are with the slab held still, so by the reduced mass the stretch of a bond to one of its atoms is too low, by up to about half where that atom is much the lighter. The layer is held still too, so the stretch of a heavy atom's bond to one of its light atoms can be several times too low. The layer's copies are spectators, and whatever the equation names is added to them. Every structure has that same count, which stay whole on the slab but are arranged anew, and its energy is taken against the layer alone, as its own search arranged it, which needn't be the lowest way. What is added can squeeze the spectators into the rest of a small cell, which can cost more than on a wide face at this coverage. Only a metal atom that is added, bare or in a complex, may bond to spectators, and not if one of its ligands is their like. Any other bond to one counts as another species, and so as another step. Whether such a layer would form, or last at a process's temperature, isn't tested here.", "the_layer_alone_in_rev-vdW-DF2": {"copies_by_their_bonds": {"C to 3 Ru; N to 2 Ru": 4}}, "known_errors": ["Against 9 binding energies of H, O and small molecules on Ru, Rh and Ir, derived from measurements, the mean absolute error was 0.33 eV (29% of the mean size) in rev-vdW-DF2, 0.49 (43%) in r²SCAN+rVV10, 0.33 (29%) in optB88-vdW and 0.29 (25%) in RPBE. In rev-vdW-DF2, all of them were too strong. RPBE's error is mostly that of NH₃ and two alkanes, which it binds too weakly or not at all. In rev-vdW-DF2, 7 differences between them of over 0.2 eV (0.61 on average) were 25% off, and 100% had the right sign. So rev-vdW-DF2 missed our pass mark (0.2 eV and 25%, with differences under 50% off and 85% right in sign). Trends between faces are barely tested. No measured case had a halogen, a precursor or a large ligand, or was on Mo or a compound.", "In all 26 whole reactions that were checked against tabulated enthalpies (of metal halides, carbonyls and RuO₄), all four methods put the way from the gaseous precursor to the film too far uphill, by a mean 1.6 to 1.9 eV a molecule (47% to 57% of the mean size). Their spread doesn't show this error, and how it's shared among the steps is unknown.", "That check is of clean faces. Among spectators only two values were checked, water's binding among O on Ru and CO's barrier to burning among O on Rh (with 0.44 of a layer, against the measured 0.5), and the mean absolute error was 0.18 eV (20% of the mean size) in rev-vdW-DF2, 0.33 (37%) in r²SCAN+rVV10, 0.18 (21%) in optB88-vdW and 0.27 (30%) in RPBE. These are too few for a pass.", "A lower arrangement may exist. A fragment that is no step's reactant has seldom had such a start.", "Of 161 random states and tops on covered faces, a search twice as long from another seed found one lower by over 0.1 eV for 29 (18%), by 1.12 eV at most, and only a higher one for 25. It found one for 1 of the 2 that had none.", "In 14 random cases with no spin in the narrower cells, VASP's r²SCAN+rVV10 gave the saddles' heights over their two ends within 0.008 eV of this program's on average (1.0% of their mean size), and 0.04 eV at worst."], "search": "The learned potential PET-MAD relaxed 56 starts, and then 32 changes to the lowest. The starts brought the free molecule down onto the layer or into a hole in it, or took its poses from the clean face, so a lower form may lie behind a barrier. Another learned potential relaxed the lowest again. DFT relaxed 5 of the proposed structures.", "reaction": "Ru(C6H6)(chd)(g) → Ru(C6H6)(chd)*", "its_energy_eV": {"covered": {"rev-vdW-DF2": -2.08, "r²SCAN+rVV10": -2.47, "optB88-vdW": -2.03, "RPBE": 0.04, "range": "2.51 eV, 152% of their mean size (0.44 eV without RPBE)", "signs": "differ, but only by RPBE's"}, "clean": {"rev-vdW-DF2": -1.76, "r²SCAN+rVV10": -2.15, "optB88-vdW": -1.65, "RPBE": 0.2}}, "rise_from_the_clean_face_eV": {"rev-vdW-DF2": -0.32, "r²SCAN+rVV10": -0.32, "optB88-vdW": -0.38, "RPBE": -0.16, "range": "0.22 eV, 75% of their mean size (0.06 eV without RPBE)", "signs": "agree"}, "in_rev-vdW-DF2": {"bonded": "C to 1 Ru (×5)", "bonded_on_the_clean_face": "C to 1 Ru (×3)", "bonds_to_the_slab_Å": {"C16–Ru(s)": [2.37], "C18–Ru(s)": [2.29], "C22–Ru(s)": [2.28], "C24–Ru(s)": [2.49], "C26–Ru(s)": [2.28]}, "own_bonds_Å": {"Ru1–C2": 2.13, "Ru1–C4": 2.13, "C2–C4": 1.43, "Ru1–C6": 2.15, "C4–C6": 1.43, "C6–C8": 1.52, "C8–C11": 1.54, "Ru1–C14": 2.15, "C2–C14": 1.43, "C11–C14": 1.52, "Ru1–C16": 2.29, "Ru1–C18": 2.31, "C16–C18": 1.46, "Ru1–C20": 2.15, "C18–C20": 1.46, "Ru1–C22": 2.28, "C20–C22": 1.46, "Ru1–C24": 2.27, "C22–C24": 1.47, "Ru1–C26": 2.29, "C16–C26": 1.47, "C24–C26": 1.45}, "bader_charge_e": 0.1, "bader_charges_e": {"Ru1": 0.66, "C2": -0.1, "C4": -0.1, "C6": -0.11, "C8": 0.06, "C11": 0.06, "C14": -0.1, "C16": -0.17, "C18": -0.15, "C20": -0.12, "C22": -0.18, "C24": -0.17, "C26": -0.18}, "work_function_eV": {"the_layer_alone": 5.78, "with_it": 4.48}, "wavenumbers_cm-1": "31 36 56 67 81 85 102 120 162 197 209 294 299 353 379 390 415 430 442 503 515 553 554 568 611 780 789 813 816 828 829 849 860 867 877 885 896 902 920 922 928 960 985 995 1004 1054 1063 1072 1098 1106 1127 1165 1223 1241 1268 1275 1300 1314 1339 1352 1360 1373 1385 1413 1417 1440 1451 2901 2915 2959 2977 3032 3034 3053 3054 3069 3071 3082 3086 3087 3104", "to_the_nearest_spectators_Å": ["H25–N(l) 2.39", "H27–N(l) 2.60", "H23–C(l) 2.61"], "structure_Å": "Ru1 0.00 0.00 3.97; C2 1.02 -0.42 5.80; H3 2.09 -0.63 5.81; C4 0.53 0.93 5.82; H5 1.21 1.78 5.85; C6 -0.89 1.05 5.63; H7 -1.27 2.06 5.44; C8 -1.85 0.11 6.32; H9 -2.01 0.45 7.36; H10 -2.83 0.17 5.82; C11 -1.32 -1.34 6.29; H12 -2.04 -2.00 5.77; H13 -1.22 -1.75 7.31; C14 0.02 -1.42 5.59; H15 0.38 -2.43 5.36; C16 -0.93 1.12 2.21; H17 -1.63 1.91 2.48; C18 0.50 1.42 2.22; H19 0.83 2.42 2.52; C20 1.44 0.32 2.41; H21 2.50 0.52 2.58; C22 0.99 -1.05 2.21; H23 1.66 -1.87 2.50; C24 -0.45 -1.34 2.20; H25 -0.78 -2.36 2.41; C26 -1.42 -0.26 2.19; H27 -2.46 -0.45 2.49; Ru(s) -0.12 1.52 0.02; Ru(s) 1.24 -0.85 -0.05; Ru(s) -1.47 -0.84 -0.02; N(l) -2.09 -4.29 1.88; N(l) -4.19 1.41 1.89; C(l) 3.99 -2.19 1.37"}, "run_times": ["a search for a fragment's layers with the learned potential PET-MAD (150 atoms): 4,955 s on 16 vCPUs (Intel Xeon).", "anneals by molecular dynamics, and relaxations with a learned potential, and not DFT (108 atoms): 60 s on one shared H100.", "relaxations with a learned potential, and not DFT, 2 runs (108 to 135 atoms): 1 to 2 s each on one shared H100.", "rev-vdW-DF2 relaxation of a slab in our DFT code, 9 runs (108 to 135 atoms): 105 to 2,089 s each on 16 vCPUs (AMD EPYC, Intel Xeon).", "rev-vdW-DF2 single point on a slab in our DFT code, with a search for lower electronic states, 3 runs (108 atoms): 250 to 1,599 s each on 16 vCPUs (AMD EPYC, Intel Xeon).", "a search for a fragment's poses with the learned potential PET-MAD (127 atoms): 364 s on 16 vCPUs (AMD EPYC).", "a search for a fragment's poses among spectators with the learned potential PET-MAD (135 atoms): 890 s on 16 vCPUs (AMD EPYC).", "r²SCAN+rVV10 single point on a slab in our DFT code, with a search for lower electronic states, 2 runs (108 to 135 atoms): 816 to 977 s each on 16 vCPUs (Intel Xeon).", "optB88-vdW single point on a slab in our DFT code, with a search for lower electronic states, 2 runs (108 to 135 atoms): 183 to 236 s each on 16 vCPUs (Intel Xeon).", "RPBE single point on a slab in our DFT code, with a search for lower electronic states, 2 runs (108 to 135 atoms): 105 to 250 s each on 16 vCPUs (AMD EPYC, Intel Xeon).", "a run of our DFT code that needed more memory (135 atoms): 355 s on 16 vCPUs (AMD EPYC).", "rev-vdW-DF2 single point on a slab in our DFT code, with a search for lower electronic states (135 atoms): 1,346 s on 32 vCPUs (Intel Xeon).", "rev-vdW-DF2 force constants of an adsorbate by finite differences in our DFT code, 5 runs (135 atoms): 1,517 to 3,295 s each on 16 vCPUs (AMD EPYC, Intel Xeon)."]}